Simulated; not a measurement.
{"formula": "C5HF4N", "space_group": "Pnma", "property": "refractive index and optical absorption", "method": {"name": "r²SCAN+rVV10 by independent particles, moved to HSE06's gap, without excitons, local fields, phonons or spin–orbit coupling", "program": "dft", "known_error": "In our tests on three crystals of molecules or rare-gas atoms the refractive index was 6 to 9% too high, partly because their relaxed cells are denser than the measured ones."}, "notes": ["Local fields, which are strong in a molecule or a molecular ion, would lower the index most along its bonds, and can halve the birefringence.", "The onsets rest on HSE06's gap, which is too narrow in such crystals, and leave out excitons, which lower a real edge and so take back much of that error, or reverse it. In our two tests, that gap lay 0.3 and 0.4 eV above the measured edge of absorption.", "The remaining notes are on the crystal's structure and ground state.", "In a crystal of molecules, the gap in r²SCAN+rVV10 was typically 35 to 45% narrower than by G₀W₀ in our tests."], "structure": {"cell": {"a": 6.477, "b": 7.571, "c": 9.935}, "sites": [["C", "4c", 0.2082, 0.25, 0.0119], ["C", "8d", 0.1048, 0.602, 0.3389], ["C", "8d", 0.2286, 0.5943, 0.4525], ["H", "4c", 0.1115, 0.25, 0.1005], ["N", "4c", 0.4563, 0.25, 0.7842], ["F", "8d", 0.0396, 0.0481, 0.2821], ["F", "8d", 0.215, 0.562, 1.0031]], "relaxed_in": "r²SCAN+rVV10", "starting_structure": "a measured one from the Crystallography Open Database"}, "values": {"refractive_index_at_long_wavelengths": 1.67, "electronic_permittivity": 2.77, "refractive_index_at_589_nm": 1.7, "refractive_index_at_589_nm_by_polarisation": {"along a": 1.54, "along b": 1.89, "along c": 1.66}, "birefringence_at_long_wavelengths": 0.315, "birefringence_at_589_nm": 0.349, "abbe_number": 26, "onset_of_direct_absorption_at_1_per_μm_eV": 4.99, "onset_above_band_gap_eV": 0.1, "onset_of_direct_absorption_at_10_per_μm_eV": 5.05, "direct_absorption_at_589_nm_per_μm": 0, "efficiency_of_an_ideal_solar_cell_0.5_μm_thick_by_direct_absorption_percent": 0.0}, "ground_state": {"method": "r²SCAN+rVV10", "program": "dft", "energy_above_hull_meV_per_atom": 287, "magnetic_order": "none"}, "notes_on_the_results": {"notes": ["Every transition is moved up by 0.96 eV, which makes the least direct gap 4.89 eV, as in HSE06. That is also its band gap.", "The transition across r²SCAN+rVV10's least direct gap, at Γ, is forbidden or nearly so: its Kane energy 2|p|²/m is under 0.01 eV. The first transition at that point whose mean Kane energy is 1 eV or more lies 0.13 eV higher.", "Some polarisation reaches 1 per μm at 4.98 eV, and at 5.20 eV all of them do, a spread of 0.22 eV. By axis, it is first reached at 5.20 eV along a, 4.98 eV along b and 5.14 eV along c.", "Up to 12 eV, the mean ε₂, smoothed by 0.1 eV, has 5 peaks, of which the lowest in energy and the most prominent are 4.1 at 5.3 eV, 6.1 at 6.3 eV, 3.1 at 7.5 eV and 0.99 at 9.6 eV.", "The remaining notes are on the crystal's structure and ground state.", "Its volume ends 7% smaller than in the measured structure from which it began. The calculation leaves out thermal and zero-point expansion."]}, "run_times": {"this_property": ["HSE06 single point with band energies (44 atoms, 12 k-points, bands at 6 k-points): 19 s on 16 vCPUs (AMD EPYC).", "r²SCAN+rVV10 single point with independent-particle optics (44 atoms, 36 k-points, 18-point k-mesh for the optics, 222 bands, k·p interpolation between the k-points): 34 s on 16 vCPUs (AMD EPYC).", "r²SCAN+rVV10 single point with independent-particle optics (44 atoms, 36 k-points, 1 k-point for the optics, 69 empty bands): 16 s on 16 vCPUs (AMD EPYC).", "Together these used 18 vCPU-minutes."]}}